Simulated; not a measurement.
{"formula": "C8H24Cl4N2Pb", "space_group": "Cmc2_1", "property": "effective masses", "method": {"name": "r²SCAN+rVV10 without spin–orbit coupling or phonons, as the bare bands' conductivity masses, averaged over each edge's carriers at 300 K", "program": "The DFT code and BoltzTraP2 26.3.1", "known_error": "Without spin–orbit coupling, masses in compounds of Tl, Pb, Bi, Po or At can be far off, and in our tests on two lead chalcogenides were about four times the measured ones or more."}, "notes": ["The layers lie in the bc plane.", "A carrier's mass is the harmonic mean over directions.", "The distance to the next band is the least at one k-point, among the states within 0.1 eV of the edge.", "Spin–orbit coupling on its heavy atoms can change the masses markedly.", "Values are capped at 50 mₑ. A heavier mass is only rough, and the interpolation's noise can make it far too light.", "Coordinates of k are in the reciprocal axes of the conventional cell.", "The remaining notes are on the crystal's structure and ground state.", "Without spin–orbit coupling, the gap in r²SCAN+rVV10 of a halide of Tl or Pb is typically about 10% too narrow.", "With spin–orbit coupling a gap in r²SCAN+rVV10 is usually too narrow, so it needn't be nearer the real one than the gap without."], "structure": {"cell": {"a": 27.25, "b": 7.938, "c": 7.722}, "sites": [["N", "8b", 0.0874, 0.1628, -0.0041], ["H", "8b", 0.0503, 0.1766, 0.0081], ["H", "8b", 0.0959, 0.1826, 0.8664], ["H", "8b", 0.0959, 0.0393, 0.0276], ["H", "8b", 0.1021, 0.259, 0.2428], ["H", "8b", 0.1011, 0.4108, 0.0745], ["H", "8b", 0.1789, 0.1349, 0.1116], ["H", "8b", 0.1786, 0.2958, 0.9549], ["H", "8b", 0.1867, 0.3482, 0.3462], ["H", "8b", 0.1844, 0.511, 0.1923], ["H", "8b", 0.228, 0.0553, 0.7779], ["H", "8b", 0.2378, 0.0958, 0.5557], ["H", "8b", 0.236, 0.2636, 0.7045], ["Pb", "4a", 0, 0.2629, 0.567], ["C", "8b", 0.1135, 0.2848, 0.1099], ["C", "8b", 0.1684, 0.2664, 0.0888], ["C", "8b", 0.1965, 0.3808, 0.2127], ["C", "8b", 0.2516, 0.3662, 0.1867], ["Cl", "4a", 0, 0.0475, 0.2637], ["Cl", "4a", 0, 0.4169, 0.8975], ["Cl", "8b", 0.1058, 0.2255, 0.5939]], "relaxed_in": "r²SCAN+rVV10", "starting_structure": "a measured one from the Crystallography Open Database"}, "values": {"electron_mass_mₑ": 0.73, "electron_masses_by_direction_mₑ": {"along b": 0.37, "along c": 0.74, "along a": "over 50"}, "electron_mass_within_layers_mₑ": 0.49, "electron_density_of_states_mass_mₑ": 2.8, "effective_density_of_conduction_states_at_300_K_per_cm3": 1.2e+20, "conduction_bottom_at": "near k = (0.06, 0.07, 0.01)", "distance_to_the_next_conduction_band_eV": 0.0, "hole_mass_mₑ": 0.69, "hole_masses_by_direction_mₑ": {"along c": 0.45, "along b": 0.47, "along a": "over 50"}, "hole_mass_within_layers_mₑ": 0.46, "hole_density_of_states_mass_mₑ": 1.2, "effective_density_of_valence_states_at_300_K_per_cm3": 3.4e+19, "valence_top_at": "zone-boundary point k = (1, 0, 0)", "distance_to_the_next_valence_band_eV": 0.9}, "ground_state": {"method": "r²SCAN+rVV10", "program": "dft", "energy_above_hull_meV_per_atom": 46, "magnetic_order": "none"}, "notes_on_the_results": {"notes": ["Electrons, whose edge lies at a point near k = (0.06, 0.07, 0.01): 0.37 mₑ along b, 0.74 along c and over 280 along a, with a harmonic mean of 0.73. Within the layers the mass runs from 0.37 mₑ along b to 0.74 along c, with a harmonic mean of 0.49. Their density-of-states mass, with all bands and valleys, is 2.85 mₑ. At the edge's own wavevector, the next band lies 0.15 eV higher. Among the states within 0.1 eV of the edge, that vertical distance falls to zero.", "Holes, whose edge lies at the zone-boundary point k = (1, 0, 0): 0.45 mₑ along c, 0.47 along b and 5500 along a, with a harmonic mean of 0.69. Within the layers the mass runs from 0.45 mₑ along c to 0.47 along b, with a harmonic mean of 0.46. Their density-of-states mass, with all bands and valleys, is 1.23 mₑ. At the edge's own wavevector, the next band lies 1.05 eV lower. Among the states within 0.1 eV of the edge, that vertical distance falls to about 0.90 eV."]}, "run_times": {"this_property": ["r²SCAN+rVV10 single point with band energies, 7 runs (78 atoms, 15 k-points): from 18 s (bands at 2 k-points) to 3.9 min (bands at 320 k-points) on 16 vCPUs (AMD EPYC), summing to 15 min.", "BoltzTraP2, band interpolation and Boltzmann transport (78 atoms, 3 bands, 607 irreducible k-points): 8 s on 4 vCPUs (Intel Xeon).", "Together these used 3.9 vCPU-hours."]}}